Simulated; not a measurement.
{"formula": "Ba4Zn3In", "space_group": "I4/mmm", "property": "Bader charges", "method": {"name": "r²SCAN, with Bader's analysis of the density", "program": "our DFT code", "known_error": "In our tests on over 100 crystals, our DFT code's and VASP's mean charges of an element differed by 0.01 e in the median, and by about 0.3 e at most, in perchlorates, where our DFT code's match a calculation with all the electrons."}, "notes": ["Sites are numbered by element in the order of the structure's list, and are given only where an element's atoms differ by 0.05 e or more.", "A Bader charge is not an oxidation state: in a salt it's usually smaller, and in an alloy it also counts how the atoms share the space.", "Our own script averages the atoms' charges, and gives any maximum of the density on a bond between two like atoms of a non-metal or metalloid to those atoms.", "Electrons between the atoms, as in an electride, count as an atom's unless the density has a maximum there."], "structure": {"cell": {"a": 5.852, "c": 16.514}, "sites": [["Ba", "8g", 0, 0.5, 0.1276], ["Zn", "2a", 0, 0, 0], ["Zn", "4e", 0, 0, 0.2507], ["In", "2b", 0, 0, 0.5]], "relaxed_in": "r²SCAN", "starting_structure": "a calculated one from the Alexandria database"}, "values": {"mean_charges_e": {"Ba": 1.06, "Zn": -0.98, "In": -1.32}, "charges_of_unlike_sites_e": {"Zn1": -0.9, "Zn2": -1.02}, "mean_basin_volumes_Å3": {"Ba": 31.5, "Zn": 37.0, "In": 45.6}}, "ground_state": {"method": "r²SCAN", "program": "our DFT code", "energy_above_hull_meV_per_atom": 51, "magnetic_order": "none"}, "run_times": {"this_property": ["Our DFT code, r²SCAN single point with Bader charges (8 atoms, 288 k-points): 18 s on 4 vCPUs (AMD EPYC)."]}}